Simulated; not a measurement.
{"series": "Defects on As's site in BAs, at a charge of −1, as scatterers of heat", "what_changes": "the guest", "about": "These values are gathered from the members' own records, and the series may have further members that aren't given here. A pair of members is compared in the methods that have both. The methods disagree on it if two put it in opposite orders, each by more than any stated margin, and it's otherwise too close to tell if one is within that margin. Signs are counted likewise. A percentage is null where the mean size is within the margin. Agreement between methods doesn't show that they're right.", "quantities": [{"quantity": "the thermal resistivity that 1e20 defects per cm³ add at 300 K, in m K/kW", "methods_and_checks": ["Each value is from VASP's force constants in that method, our T-matrix for one defect, and phono3py's Boltzmann equation, with our own sum over the three lowest branches. HSE06 and PBEsol take part of their force constants from r²SCAN, so the three aren't independent. Scattering by free carriers is left out, and for dopants that give them the measured added resistivity is typically four times r²SCAN's. For other impurities r²SCAN's is typically off by a factor of 1.6, either way. Both missed our pass mark of 1.5. Defects nearly always lower the conductivity, so the tally of signs says little here."], "members": [{"member": "H", "note": "In r²SCAN the guest has moved 0.9 Å off the site of the As that it replaces, so it isn't a plain substitution.", "r²SCAN": 9.38, "HSE06": 9.21}, {"member": "C", "r²SCAN": 4.09, "HSE06": 3.91, "PBEsol": 4.1}, {"member": "N", "note": "In r²SCAN the guest has moved 0.5 Å off the site of the As that it replaces, so it isn't a plain substitution.", "r²SCAN": 6.72, "HSE06": 6.43, "PBEsol": 6.79}, {"member": "O", "note": "In r²SCAN the guest has moved 0.8 Å off the site of the As that it replaces, so it isn't a plain substitution.", "r²SCAN": 8.72, "HSE06": 8.26, "PBEsol": 8.66}, {"member": "F", "note": "In r²SCAN the guest has moved 0.8 Å off the site of the As that it replaces, so it isn't a plain substitution.", "r²SCAN": 9.41, "HSE06": 9.08, "PBEsol": 10.5}, {"member": "Si", "r²SCAN": 3.31, "HSE06": 3.17, "PBEsol": 3.31}, {"member": "Ge", "r²SCAN": 0.437, "HSE06": 0.482, "PBEsol": 0.502}, {"member": "Sn", "r²SCAN": 4.74, "HSE06": 4.56, "PBEsol": 4.62}], "agreement": {"all methods": {"on_each_member's_sign": {"agree": 8, "disagree": 0}, "on_each_pair's_order": {"agree": 27, "disagree": 1}}, "HSE06 against r²SCAN": {"on_each_member's_sign": {"agree": 8, "disagree": 0}, "on_each_pair's_order": {"agree": 27, "disagree": 1}, "mean_difference": -0.213, "mean_absolute_difference_as_percent_of_the_mean_size": 3.8, "mean_absolute_difference_in_changes_between_members_as_percent_of_their_mean_size": 4.4}, "PBEsol against r²SCAN": {"on_each_member's_sign": {"agree": 7, "disagree": 0}, "on_each_pair's_order": {"agree": 21, "disagree": 0}, "mean_difference": 0.151, "mean_absolute_difference_as_percent_of_the_mean_size": 3.8, "mean_absolute_difference_in_changes_between_members_as_percent_of_their_mean_size": 9.8}}}, {"quantity": "the fall in the conductivity, as a mean over directions, at 300 K with 1e20 defects per cm³, in per cent", "methods_and_checks": ["Each value is from VASP's force constants in that method, our T-matrix for one defect, and phono3py's Boltzmann equation, with our own sum over the three lowest branches. HSE06 and PBEsol take part of their force constants from r²SCAN, so the three aren't independent. Scattering by free carriers is left out, and for dopants that give them the measured added resistivity is typically four times r²SCAN's. For other impurities r²SCAN's is typically off by a factor of 1.6, either way. Both missed our pass mark of 1.5. Defects nearly always lower the conductivity, so the tally of signs says little here."], "members": [{"member": "H", "note": "In r²SCAN the guest has moved 0.9 Å off the site of the As that it replaces, so it isn't a plain substitution.", "r²SCAN": 93.1, "HSE06": 93.7}, {"member": "C", "r²SCAN": 85.5, "HSE06": 86.4, "PBEsol": 83.6}, {"member": "N", "note": "In r²SCAN the guest has moved 0.5 Å off the site of the As that it replaces, so it isn't a plain substitution.", "r²SCAN": 90.7, "HSE06": 91.2, "PBEsol": 89.4}, {"member": "O", "note": "In r²SCAN the guest has moved 0.8 Å off the site of the As that it replaces, so it isn't a plain substitution.", "r²SCAN": 92.7, "HSE06": 93.0, "PBEsol": 91.5}, {"member": "F", "note": "In r²SCAN the guest has moved 0.8 Å off the site of the As that it replaces, so it isn't a plain substitution.", "r²SCAN": 93.2, "HSE06": 93.6, "PBEsol": 92.9}, {"member": "Si", "r²SCAN": 82.7, "HSE06": 83.7, "PBEsol": 80.5}, {"member": "Ge", "r²SCAN": 38.7, "HSE06": 43.8, "PBEsol": 38.5}, {"member": "Sn", "r²SCAN": 87.3, "HSE06": 88.1, "PBEsol": 85.2}], "agreement": {"margin": 1.0, "all methods": {"on_each_member's_sign": {"agree": 8, "disagree": 0}, "on_each_pair's_order": {"agree": 25, "disagree": 0, "too_close_to_tell": 3}}, "HSE06 against r²SCAN": {"on_each_member's_sign": {"agree": 8, "disagree": 0}, "on_each_pair's_order": {"agree": 25, "disagree": 0, "too_close_to_tell": 3}, "mean_difference": 1.2, "mean_absolute_difference_as_percent_of_the_mean_size": 1.4, "mean_absolute_difference_in_changes_between_members_as_percent_of_their_mean_size": 8.3}, "PBEsol against r²SCAN": {"on_each_member's_sign": {"agree": 7, "disagree": 0}, "on_each_pair's_order": {"agree": 20, "disagree": 0, "too_close_to_tell": 1}, "mean_difference": -1.31, "mean_absolute_difference_as_percent_of_the_mean_size": 1.6, "mean_absolute_difference_in_changes_between_members_as_percent_of_their_mean_size": 5.5}}}, {"quantity": "the guest's mean stiffness against being moved alone, as a change in per cent from that of the atom that it replaces", "methods_and_checks": ["Each value is from VASP's force constants in that method, our T-matrix for one defect, and phono3py's Boltzmann equation, with our own sum over the three lowest branches. HSE06 and PBEsol take part of their force constants from r²SCAN, so the three aren't independent. Scattering by free carriers is left out, and for dopants that give them the measured added resistivity is typically four times r²SCAN's. For other impurities r²SCAN's is typically off by a factor of 1.6, either way. Both missed our pass mark of 1.5."], "members": [{"member": "H", "note": "In r²SCAN the guest has moved 0.9 Å off the site of the As that it replaces, so it isn't a plain substitution.", "r²SCAN": -54.0, "HSE06": -55.0}, {"member": "C", "r²SCAN": -6.0, "HSE06": -3.0, "PBEsol": -2.0}, {"member": "N", "note": "In r²SCAN the guest has moved 0.5 Å off the site of the As that it replaces, so it isn't a plain substitution.", "r²SCAN": 0.0, "HSE06": 2.0, "PBEsol": 1.0}, {"member": "O", "note": "In r²SCAN the guest has moved 0.8 Å off the site of the As that it replaces, so it isn't a plain substitution.", "r²SCAN": -10.0, "HSE06": -10.0, "PBEsol": -10.0}, {"member": "F", "note": "In r²SCAN the guest has moved 0.8 Å off the site of the As that it replaces, so it isn't a plain substitution.", "r²SCAN": -39.0, "HSE06": -39.0, "PBEsol": -46.0}, {"member": "Si", "r²SCAN": -1.0, "HSE06": -3.0, "PBEsol": -2.0}, {"member": "Ge", "r²SCAN": -5.0, "HSE06": -7.0, "PBEsol": -7.0}, {"member": "Sn", "r²SCAN": -5.0, "HSE06": -8.0, "PBEsol": -7.0}], "agreement": {"margin": 2.0, "all methods": {"on_each_member's_sign": {"agree": 5, "disagree": 0, "too_close_to_tell": 3}, "on_each_pair's_order": {"agree": 22, "disagree": 0, "too_close_to_tell": 6}}, "HSE06 against r²SCAN": {"on_each_member's_sign": {"agree": 6, "disagree": 0, "too_close_to_tell": 2}, "on_each_pair's_order": {"agree": 22, "disagree": 0, "too_close_to_tell": 6}, "mean_difference": -0.375, "mean_absolute_difference_as_percent_of_the_mean_size": 10.8, "mean_absolute_difference_in_changes_between_members_as_percent_of_their_mean_size": 11.8}, "PBEsol against r²SCAN": {"on_each_member's_sign": {"agree": 4, "disagree": 0, "too_close_to_tell": 3}, "on_each_pair's_order": {"agree": 16, "disagree": 0, "too_close_to_tell": 5}, "mean_difference": -1.0, "mean_absolute_difference_as_percent_of_the_mean_size": 25.8, "mean_absolute_difference_in_changes_between_members_as_percent_of_their_mean_size": 30.1}}}]}